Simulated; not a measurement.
{"formula": "Zr7In3", "space_group": "C2/m", "property": "electric field gradients and quadrupole couplings", "method": {"name": "r²SCAN", "program": "dft", "known_error": "In our tests on 74 crystals, 83 quadrupole couplings of various elements lay typically 10% from the measured ones, and within 25% four times in five, though small ones can be far off."}, "notes": ["The gradients are for atoms at rest. Vzz is the tensor's principal value of largest size. A coupling is the size of eQVzz/h, for the isotope's tabulated quadrupole moment Q (Stone, IAEA, INDC(NDS)-0833, 2021). A site's number counts its element's sites in the structure's order.", "Spin–orbit coupling is left out, which can move the gradients at and beside In. In our tests it moved some heavy elements' by next to nothing, and Bi's in Bi₂Se₃ by over half."], "caution": "Some of these results are doubtful; see the notes after them.", "structure": {"cell": {"a": 16.196, "b": 4.475, "c": 6.328, "beta": 102.89}, "sites": [["Zr", "2a", 0, 0, 0], ["Zr", "4i", 0.2025, 0, 0.6012], ["Zr", "4i", 0.3952, 0, 0.2001], ["Zr", "4i", 0.4075, 0, 0.6979], ["In", "2c", 0, 0, 0.5], ["In", "4i", 0.1959, 0, 0.1077]], "relaxed_in": "r²SCAN", "starting_structure": "a calculated one from the Alexandria database"}, "values": {"sites": {"Zr1": {"Vzz_1e21_V_per_m2": 2.32, "asymmetry": 0.68, "isotope": "91Zr", "quadrupole_coupling_size_MHz": 9.86, "highest_NQR_line_MHz": 2.75}, "Zr2": {"Vzz_1e21_V_per_m2": 2.66, "asymmetry": 0.76, "isotope": "91Zr", "quadrupole_coupling_size_MHz": 11.3, "highest_NQR_line_MHz": 3.11}, "Zr3": {"Vzz_1e21_V_per_m2": -2.19, "asymmetry": 0.79, "isotope": "91Zr", "quadrupole_coupling_size_MHz": 9.32, "highest_NQR_line_MHz": 2.55}, "Zr4": {"Vzz_1e21_V_per_m2": -1.28, "asymmetry": 0.95, "isotope": "91Zr", "quadrupole_coupling_size_MHz": 5.43, "highest_NQR_line_MHz": 1.45}, "In1": {"Vzz_1e21_V_per_m2": 2.48, "asymmetry": 0.8, "Vzz_axis": "at 82° to its shortest bond (to Zr)", "isotope": "115In", "quadrupole_coupling_size_MHz": 46.2, "highest_NQR_line_MHz": 7.29}, "In2": {"Vzz_1e21_V_per_m2": -7.6, "asymmetry": 0.26, "Vzz_axis": "at 43° to its shortest bond (to Zr)", "isotope": "115In", "quadrupole_coupling_size_MHz": 142, "highest_NQR_line_MHz": 23.5}}}, "ground_state": {"method": "r²SCAN", "program": "dft", "energy_above_hull_meV_per_atom": 42, "magnetic_order": "none"}, "notes_on_the_results": {"notes": ["By Löwdin's projections, In1's p orbital along the axis of Vzz holds 0.88 electrons, and the two across it 0.90 each on average; In2's p orbital along the axis of Vzz holds 0.92 electrons, and the two across it 0.80 each on average. These counts move charge from anions to cations, so they compare only between sites with like neighbours, and to about 0.03 electron. In our tests an imbalance of under 0.2 electron followed the gradient poorly.", "At Zr1, Zr2, Zr3 and Zr4, a coarser mesh of k-points may change the gradient by up to a quarter, or by 0.04 × 10²¹ V/m² where it is small.", "Where the asymmetry is near 1, Vzz's sign and axis say little."]}, "run_times": {"this_property": ["r²SCAN single point with electric field gradients, 2 runs (10 atoms): 19 s (960 k-points) and 38 s (1,920 k-points) on 16 vCPUs (AMD EPYC).", "r²SCAN single point (10 atoms, 392 k-points): 15 s on 16 vCPUs (AMD EPYC).", "Together these used 19 vCPU-minutes."]}}